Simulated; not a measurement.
{"fragment": "Co", "formula": "Co", "covered_by": "SiCl*, 10 in the cell, or 8.5 a nm²", "face": "CoSi(100)", "about": "Part of a network of reactions for the thermal atomic layer deposition of CoSi on itself. The slab was cut from the crystal at rev-vdW-DF2's lattice (a = 4.419 Å), and is 7.5 Å thick, with its lowest 50% of atoms held and Co and Si outermost. In rev-vdW-DF2 it had the lowest surface energy, by only 1 to 3%, of 29 endings of 6 low-index faces that aren't polar, each in its smallest cell, at chemical potentials midway between those of the film's equilibria with its two neighbouring solids. In rev-vdW-DF2's tests of this slab with Cl, CO and an adatom, a finer k-mesh than the energies' moved an energy of adsorption by up to 0.008 eV (0.5%), a wider cell (where the site was the same) by 0.005 eV (0.3%), and more held layers by 0.01 eV (0.7%), where the percentages are of those energies' mean size. The clean slab has no moment in rev-vdW-DF2, but r²SCAN+rVV10 has a magnetic state that is 20 meV an atom lower, which isn't used.", "method": "Plane-wave PAW DFT in our DFT code. rev-vdW-DF2 made the structures and vibrations, from starts that learned potentials proposed, and r²SCAN+rVV10, optB88-vdW and RPBE are single points on those structures. optB88-vdW is close kin to rev-vdW-DF2, so their agreement shows little. RPBE has no dispersion, so it binds large fragments too weakly, to the slab and to each other. A star marks what is adsorbed. Energies are electronic, with no zero-point energy unless they say so. PET-MAD ran with D3 dispersion. The slab is Co48Si48, with its lowest 48 atoms held, in a cell of 1.17 nm² by 25 Å, with a dipole correction. Its k-mesh is 2×2 shifted for structures and 3×3 for energies, which are extrapolated from a Gaussian smearing of 0.2 eV. Each energy had a search for lower electronic states. rev-vdW-DF2's also tested for a magnet, and the other methods have spin only where it found one. In a bond or a structure the slab's atoms are marked (s) and the layer's (l), and z is from the slab's highest atom under the layer alone. Atoms count as bonded within 1.22 times the sum of their covalent radii plus 0.1 Å, and hollows of different stacking aren't told apart. Wavenumbers are with the slab held still, so by the reduced mass the stretch of a bond to one of its atoms is too low, by up to about half where that atom is much the lighter. The layer is held still too, so the stretch of a heavy atom's bond to one of its light atoms can be several times too low. The layer's copies are spectators, and whatever the equation names is added to them. Every structure has that same count, which stay whole on the slab but are arranged anew, and its energy is taken against the layer alone, as its own search arranged it, which needn't be the lowest way. What is added can squeeze the spectators into the rest of a small cell, which can cost more than on a wide face at this coverage. Only a metal atom that is added, bare or in a complex, may bond to spectators, and not if one of its ligands is their like. Any other bond to one counts as another species, and so as another step. Whether such a layer would form, or last at a process's temperature, isn't tested here.", "the_layer_alone_in_rev-vdW-DF2": {"copies_by_their_bonds": {"Si to 2 Co and 3 Si": 4, "Si to 1 Co and 1 Si": 3, "Si to 2 Co and 2 Si": 2, "Si to 1 Co and 2 Si": 1}, "contacts_of_bonding_length_between_copies": {"Si–Si": 7}}, "known_errors": ["Against 9 binding energies of H, O and small molecules on Ru, Rh and Ir, derived from measurements, the mean absolute error was 0.33 eV (29% of the mean size) in rev-vdW-DF2, 0.49 (43%) in r²SCAN+rVV10, 0.33 (29%) in optB88-vdW and 0.29 (25%) in RPBE. In rev-vdW-DF2, all of them were too strong. RPBE's error is mostly that of NH₃ and two alkanes, which it binds too weakly or not at all. In rev-vdW-DF2, 7 differences between them of over 0.2 eV (0.61 on average) were 25% off, and 100% had the right sign. So rev-vdW-DF2 missed our pass mark (0.2 eV and 25%, with differences under 50% off and 85% right in sign). Trends between faces are barely tested. No measured case had a halogen, a precursor or a large ligand, or was on Mo or a compound.", "That check is of clean faces. Among spectators only two values were checked, water's binding among O on Ru and CO's barrier to burning among O on Rh (with 0.44 of a layer, against the measured 0.5), and the mean absolute error was 0.18 eV (20% of the mean size) in rev-vdW-DF2, 0.33 (37%) in r²SCAN+rVV10, 0.18 (21%) in optB88-vdW and 0.27 (30%) in RPBE. These are too few for a pass.", "A lower arrangement may exist. A fragment that is no step's reactant has seldom had such a start.", "Of 161 random states and tops on covered faces, a search twice as long from another seed found one lower by over 0.1 eV for 29 (18%), by 1.12 eV at most, and only a higher one for 25. It found one for 1 of the 2 that had none.", "In 14 random cases with no spin in the narrower cells, VASP's r²SCAN+rVV10 gave the saddles' heights over their two ends within 0.008 eV of this program's on average (1.0% of their mean size), and 0.04 eV at worst."], "search": "The learned potential PET-MAD relaxed 68 starts, and then 32 changes to the lowest. Some were set aside, as a spectator broke up (33 starts). Another learned potential relaxed the lowest again. DFT relaxed 5 of the proposed structures.", "reaction": "Co(solid) → Co*", "its_energy_eV": {"covered": {"rev-vdW-DF2": -0.8, "r²SCAN+rVV10": -0.59, "optB88-vdW": -0.79, "RPBE": -0.73, "range": "0.21 eV, 29% of their mean size (0.21 eV without RPBE)", "signs": "agree"}, "clean": {"rev-vdW-DF2": 1.12, "optB88-vdW": 1.08, "RPBE": 0.96}}, "rise_from_the_clean_face_eV": {"rev-vdW-DF2": -1.92, "r²SCAN+rVV10": -2.11, "optB88-vdW": -1.87, "RPBE": -1.68, "range": "0.43 eV, 23% of their mean size (0.24 eV without RPBE)", "signs": "agree"}, "in_rev-vdW-DF2": {"bonded": "Co to 3 Co and 2 Si; Co to a spectator's Si (×3)", "bonded_on_the_clean_face": "Co to 3 Co and 2 Si", "bonds_to_the_slab_Å": {"Co1–Si(s)": [2.17, 2.2], "Co1–Co(s)": [2.53, 2.67, 2.72]}, "bader_charge_e": -0.84, "work_function_eV": {"the_layer_alone": 5.46, "with_it": 5.41}, "wavenumbers_cm-1": "274 297 322", "to_the_nearest_spectators_Å": ["Co1–Si(l) 2.11", "Co1–Si(l) 2.20", "Co1–Si(l) 2.25"], "structure_Å": "Co1 0.00 0.00 0.91; Co(s) -1.50 0.13 -1.12; Si(s) 0.74 -0.82 -0.99; Si(s) 0.11 1.88 -0.17; Co(s) 2.49 0.70 0.06; Co(s) -0.78 -2.34 -0.13; Si(l) 1.61 0.57 2.16; Si(l) -1.90 1.00 1.42; Si(l) -1.40 -1.46 1.89"}, "notes": ["The solid metal has r²SCAN+rVV10's own change with spin, which is larger than rev-vdW-DF2's. So no energy against it is given in that method where the surface takes rev-vdW-DF2's."], "notes_on_the_results": {"doubts": ["Co* on the clean face has a moment, but r²SCAN+rVV10 would make the whole slab a magnet. So that method ran without spin, and its energy includes rev-vdW-DF2's change with spin, of -0.08 eV."]}, "run_times": ["a search for a fragment's layers with the learned potential PET-MAD (132 atoms): 4,840 s on 16 vCPUs (AMD EPYC).", "anneals by molecular dynamics, and relaxations with a learned potential, and not DFT (116 atoms): 110 s on one shared H100.", "relaxations with a learned potential, and not DFT, 2 runs (116 to 117 atoms): 1 to 2 s each on one shared H100.", "rev-vdW-DF2 relaxation of a slab in our DFT code, 10 runs (116 to 117 atoms): 95 to 929 s each on 16 vCPUs (AMD EPYC, Intel Xeon).", "rev-vdW-DF2 single point on a slab in our DFT code, with a search for lower electronic states, 3 runs (116 to 117 atoms): 109 to 1,236 s each on 16 vCPUs (AMD EPYC, Intel Xeon).", "a search for a fragment's poses with the learned potential PET-MAD (97 atoms): 108 s on 16 vCPUs (AMD EPYC).", "a search for a fragment's poses among spectators with the learned potential PET-MAD (117 atoms): 543 s on 16 vCPUs (Intel Xeon).", "r²SCAN+rVV10 single point on a slab in our DFT code, with a search for lower electronic states, 2 runs (116 to 117 atoms): 223 to 503 s each on 16 vCPUs (AMD EPYC, Intel Xeon).", "optB88-vdW single point on a slab in our DFT code, with a search for lower electronic states, 2 runs (116 to 117 atoms): 80 to 81 s each on 16 vCPUs (AMD EPYC).", "RPBE single point on a slab in our DFT code, with a search for lower electronic states, 2 runs (116 to 117 atoms): 73 to 99 s each on 16 vCPUs (AMD EPYC).", "rev-vdW-DF2 force constants of an adsorbate by finite differences in our DFT code (117 atoms): 250 s on 16 vCPUs (Intel Xeon)."]}